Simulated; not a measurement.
{"property": "capture of carriers at a defect's level", "host": "Hf₀.₅Zr₀.₅O₂ in hafnia's polar orthorhombic form, with Hf and Zr in alternate (001) planes", "formula": "HfZrO4", "space_group": "Pc", "defect": "C on a site of O next to Sr on a site of Hf", "symbol": "C_O–Sr_Hf", "level": "(+2/+1)", "lies_on": "site 3 of O's 4 kinds (2 Hf and 2 Zr at a mean 2.19 Å in the crystal)", "method": "Every value is calculated by DFT, and not measured, in our plane-wave PAW DFT code. Each is under its method's name: the screened hybrid HSE06; DD-r²SCAN, which is r²SCAN with a share of 1/ε∞ = 0.205 of unscreened exact exchange; the middle-range hybrid HISS; or plain r²SCAN, whose gap is too narrow. The cell has 144 sites, on r²SCAN's lattice, with one mean-value k-point and smooth cutoffs centred on 510 eV (HSE06 and HISS) and 540 eV (DD-r²SCAN and r²SCAN). Each charge's start came from a search of many sites, shapes and spins in r²SCAN and HSE06, on an earlier build. HSE06 relaxed those starts. To find two states that a downhill path joins, one charge's structure is then given the other charge and relaxed. Each method relaxed both states at those spins, and followed each along the line through the minima, with closed shells kept unpolarised. Lower electronic states were searched for at both minima's structures, and not at the other points. The points take a looser SCF tolerance than the default, which moved a test's energy by under 0.2 meV. Where the carrier leaves its orbital on the defect, the difference of the two curves is extended as a straight line. Levels have Kumagai and Oba's correction (Phys. Rev. B 89, 195205), and count from that method's own band edges. The ions beyond the cell are added, as a second vibration that a point charge displaces, to the relaxation energies, Huang–Rhys factors, light, barriers and cross-sections. Cross-sections follow Alkauskas, Yan and Van de Walle (Phys. Rev. B 90, 075202), on each method's anharmonic curves. All take HSE06's electron–phonon coupling with the bands within 26 meV of the edge, uncorrected for the cell's charge, and a point charge's Sommerfeld factor at HSE06's harmonic mean mass. That analysis is by our own code. There is no spin–orbit coupling, dispersion term, vibrational entropy or narrowing of the gap by vibrations.", "lab_check": {"result": "This kind missed most of the marks that were set before it was compared with measurements. Only its levels passed. The figures are HSE06's, mostly for Si, Ge and GaN, and no gate oxide or silicon nitride was checked.", "levels": "Passed in HSE06 and DD-r²SCAN, and missed in the other two. 55 of 57 were found, and missed by 0.13 eV on average (10% of the gap), and by up to 0.67. DD-r²SCAN's missed by 0.13, HISS's by 0.18 and r²SCAN's by 0.28. Differences within a host missed by 0.14 eV, which is 90% of their mean size, though those over 0.2 eV had the right sign in 93% of pairs. The only three in oxides (Ga₂O₃ and ZnO) were all about 0.4 eV too shallow (34 to 71% of their depth). HSE06's gaps of GaN and AlN are 8% too narrow, and the other hybrids' 5 to 16% too wide. Oxides' gaps may be further off.", "relaxation_energies": "Missed. 20 were too large by 0.17 eV on average (53% of the measured mean), as an offset and not a factor, and the other hybrids' were larger still. In GaN about 0.07 eV of that comes from how the measured ones are defined. Changes within a host were good to 28%, and those over 0.1 eV had the right sign in 96% of pairs. Ten phonon energies were 37% too low, largely as they leave out the ions beyond the cell.", "light": "Missed. All 16 energies were too low, by 0.45 eV on average (17%; DD-r²SCAN's missed by 12% and HISS's by 11%) and by up to 1.3 in ZnO, though changes over 0.2 eV within a host all had the right sign. Ten widths in GaN were within 11% on average, but their order was unreliable.", "cross_sections": "Missed badly. 30 of 44 got a value. The 16 that release under three times their relaxation energy were off by a median factor of 10, and by up to 10⁵. The other 14 were off by a median factor of about 6,000, and by up to 10¹⁰ or more, nearly all too low, as were all 7 at attractive centres.", "barriers": "Missed. The cross-sections' own had a value for only 11, which missed by 0.02 eV on average, or as much as their size. Of the 16 classical barriers on the curves, 8 were under 0.1 eV, and the rest were 0.12 to 2.3 eV. So a high barrier or a small cross-section here doesn't show that the real capture is slow."}, "known_error": "A random sample, of 69 levels of 25 defects, was repeated in HSE06 in a cell about twice as large, at one k-point. In gaps over 2 eV the levels moved by 0.3% of the gap on average, the relaxation energies by 1.5% of their mean and the barriers by 5% of theirs. In narrower gaps those were 1.3%, 7% and 27%, the last mostly in a few cases. Cross-sections typically moved under twofold, but at worst by over 10⁵ (in Ge). By the later, fuller set of those repeats, about one in nine distances between the minima, and one in seven Huang–Rhys factors, moved by 10% or more. Searching 26 crossings in all coordinates changed their barriers by about 20% of their mean, and lowered 5 by over 0.1 eV. In a small cell, VASP's HSE06 repeated 172 sums of the two relaxation energies to 0.3% of their mean in the wider gaps, and to 0.5% in the narrower. In one more it ended in another electronic state, and was 55% higher. A barrier that rests on an extended curve is rough. Searching 61 defects again, with three times the random moves, found a lower state at 7 of their 183 stable charges (4%).", "definitions": "Q is the mass-weighted distance along the straight line from the higher charge's minimum (x = 0) to the lower's (x = 1). A charge's relaxation energy is its energy at the other's structure above its own minimum. Its phonon energy is from the cell's curvature along Q about that minimum, and its Huang–Rhys factor counts the phonons in its relaxation. A barrier on the curves is the least classical energy at which the two states meet, with the carrier at its band's edge. Tunnelling or a crossing off the line can make a real activation energy far lower, and a repulsive centre's field adds to it. Marcus's is (released − λ)²/4λ, for the mean relaxation energy λ, where the two are within twofold. A capture is inverted if it releases more than the final charge's relaxation energy. Light's energies are vertical ones, between the level and that band's edge. They're given where they lie in the gap and both charges keep the carrier on the defect, and don't show that it glows. A width is at half height, for a Gaussian. It takes one vibration along the line for all those in the cell, and so is narrower than they would give wherever soft and stiff ones both take part. A cross-section is for direct capture by many phonons alone, into one final structure, and is the coefficient over √(3kT/m), with the density-of-states mass. It leaves out capture through excited or hydrogen-like states, other vibrations, Auger capture and light, so a real one can be far larger. The carrier is taken to be in its band, though many oxides trap holes by themselves. A host's atom between the sites, with an empty site beside it, has sometimes just swung aside by about 1 Å, with its bonds whole. A small v is a vacancy.", "notes_with_values_in_HSE06_unless_they_name_another_method": ["In this host HSE06 traps a hole with no defect, about 0.35 eV from its band's edge. So a defect binds one only by as much as its level is deeper than that.", "Some of these results are doubtful; see the notes after them."], "band_gap_eV": {"HSE06": 5.62, "DD-r²SCAN": 6.33, "HISS": 6.49, "r²SCAN": 4.47}, "level_above_valence_band_eV": {"HSE06": 2.7, "DD-r²SCAN": 2.97, "HISS": 3.22, "r²SCAN": 1.87}, "distance_between_the_minima_u½Å": {"HSE06": 3.28, "DD-r²SCAN": 3.27, "HISS": 3.33, "r²SCAN": 3.14}, "longest_move_of_an_atom_Å": {"HSE06": 0.18, "DD-r²SCAN": 0.17, "HISS": 0.18, "r²SCAN": 0.16}, "part_of_each_relaxation_energy_from_ions_beyond_the_cell_eV": 0.29, "states": [{"charge": 2, "net_spin_μB": 0, "structure_in_HSE06": "One C lies between the sites, with 2 O at 1.28 to 1.30 Å, 1 Zr at 2.30 Å and 2 Hf at 2.62 to 2.72 Å. One Sr lies on a 7-fold site of Hf, with 7 O at 2.24 to 3.02 Å. A 4-fold site of O is empty, 1.69 Å from the C and 2.26 Å from the Sr. Those two atoms are 3.28 Å apart.", "relaxation_energy_eV": {"HSE06": 1.41, "DD-r²SCAN": 1.46, "HISS": 1.55, "r²SCAN": 1.27}, "phonon_energy_meV": {"HSE06": 29, "DD-r²SCAN": 30, "HISS": 30, "r²SCAN": 29}, "Huang_Rhys_factor": {"HSE06": 42.0, "DD-r²SCAN": 43.0, "HISS": 46.0, "r²SCAN": 38.0}}, {"charge": 1, "net_spin_μB": 1, "structure_in_HSE06": "One C lies between the sites, with 2 O at 1.38 Å, 1 Zr at 2.28 Å and 2 Hf at 2.36 to 2.74 Å. One Sr lies on a 7-fold site of Hf, with 7 O at 2.25 to 3.08 Å. A 4-fold site of O is empty, 1.54 Å from the C and 2.22 Å from the Sr. Those two atoms are 3.13 Å apart.", "relaxation_energy_eV": {"HSE06": 1.42, "DD-r²SCAN": 1.47, "HISS": 1.57, "r²SCAN": 1.3}, "phonon_energy_meV": {"HSE06": 32, "DD-r²SCAN": 32, "HISS": 33, "r²SCAN": 31}, "Huang_Rhys_factor": {"HSE06": 39.0, "DD-r²SCAN": 40.0, "HISS": 42.0, "r²SCAN": 36.0}}], "electron_capture": {"reaction": "C_O–Sr_Hf(+2) + e⁻ → C_O–Sr_Hf(+1)", "centre": "attractive", "energy_released_eV": {"HSE06": 2.92, "DD-r²SCAN": 3.36, "HISS": 3.28, "r²SCAN": 2.59}, "barrier_rests_on_an_extended_curve_in": "HSE06, DD-r²SCAN, HISS and r²SCAN", "Marcus's_barrier_eV": {"HSE06": 0.4, "DD-r²SCAN": 0.61, "HISS": 0.47, "r²SCAN": 0.33}, "emitted_light_eV": {"HSE06": 1.5, "DD-r²SCAN": 1.89, "HISS": 1.71, "r²SCAN": 1.29}, "its_width_at_0_K_eV": {"HSE06": 0.54, "DD-r²SCAN": 0.55, "HISS": 0.57, "r²SCAN": 0.52}, "absorbed_light_that_frees_the_carrier_eV": {"HSE06": 4.33, "DD-r²SCAN": 4.82, "HISS": 4.83, "r²SCAN": 3.87}, "doubts_on_the_cross_section": "An attractive centre often captures much faster through its hydrogen-like states.", "direct_multiphonon_cross_section_at_300_K_cm²": {"HSE06": 3e-19, "DD-r²SCAN": 1.2e-21, "HISS": 4.3e-20, "r²SCAN": 3.6e-18}, "its_range_among_the_hybrids_in_decades": 2.4, "in_HSE06": {"coupling_eV_per_u½Å": 0.0098, "coupling_taken_at": "C_O–Sr_Hf(+1)", "Sommerfeld_factor_at_300_K": 18.0, "coefficient_at_300_K_cm³_per_s": 2.6e-12, "cross_section_cm²": {"150 K": 5.4e-20, "450 K": 1.8e-18}, "its_activation_energy_near_300_K_eV": 0.1}}, "hole_capture": {"reaction": "C_O–Sr_Hf(+1) + h⁺ → C_O–Sr_Hf(+2)", "centre": "repulsive", "energy_released_eV": {"HSE06": 2.7, "DD-r²SCAN": 2.97, "HISS": 3.22, "r²SCAN": 1.87}, "barrier_on_the_curves_eV": {"r²SCAN": 0.09}, "Marcus's_barrier_eV": {"HSE06": 0.29, "DD-r²SCAN": 0.39, "HISS": 0.44, "r²SCAN": 0.07}, "emitted_light_eV": {"HSE06": 1.29, "DD-r²SCAN": 1.51, "HISS": 1.67, "r²SCAN": 0.6}, "its_width_at_0_K_eV": {"HSE06": 0.55, "DD-r²SCAN": 0.57, "HISS": 0.59}, "absorbed_light_that_frees_the_carrier_eV": {"HSE06": 4.11, "DD-r²SCAN": 4.44, "HISS": 4.78, "r²SCAN": 3.17}, "doubts_on_the_cross_section": "With the coupling at C_O–Sr_Hf(+1) instead, HSE06 gives 3.7e-21 cm².", "direct_multiphonon_cross_section_at_300_K_cm²": {"HSE06": 4.1e-20, "DD-r²SCAN": 3.2e-21, "HISS": 7.8e-22, "r²SCAN": 2.1e-17}, "its_range_among_the_hybrids_in_decades": 1.7, "in_HSE06": {"coupling_eV_per_u½Å": 0.018, "coupling_taken_at": "C_O–Sr_Hf(+2)", "Sommerfeld_factor_at_300_K": 0.016, "coefficient_at_300_K_cm³_per_s": 3.1e-13, "cross_section_cm²": {"150 K": 2e-21, "450 K": 3.5e-19}, "its_activation_energy_near_300_K_eV": 0.13}}, "agreement_between_methods": {"the_level_lies": {"in the gap's lower half": "HSE06, DD-r²SCAN, HISS and r²SCAN"}, "the_lower_barrier_on_the_curves_is": {"the hole's": "HSE06, DD-r²SCAN, HISS and r²SCAN"}, "the_electron's_capture_is": {"inverted": "HSE06, DD-r²SCAN, HISS and r²SCAN"}, "the_hole's_capture_is": {"inverted": "HSE06, DD-r²SCAN, HISS and r²SCAN"}, "range_of_λ_among_the_hybrids_as_percent_of_its_mean": 10}, "atoms_in_HSE06": {"orbital_that_takes_the_carrier": "By Löwdin's projections at x = 0.5 and one k-point, which can make like atoms differ, it has 44% on C1 (mostly p), 11% on Zr1 (mostly d), 10% on O1 (mostly p), 9% on O2 (mostly p) and 8% on Hf1 (mostly d), and 2% on the half of the atoms that is furthest from the defect.", "bonds_and_near_distances_that_change_most_Å_from_+2_to_+1": ["Hf1–C1 2.623 → 2.357", "Zr3–O2 2.507 → 2.315", "Zr1–O1 2.431 → 2.310", "O8–Zr4 2.214 → 2.107", "O1–C1 1.285 → 1.376", "O2–C1 1.297 → 1.381"], "columns": "atom | place at x = 0, in Å from the defect's middle | move to x = 1, in Å | moments at x = 0 and 1, in μB | Bader charges likewise", "nearest_atoms": ["C1 | 0.13 -1.55 -0.22 | 0.10 0.14 0.04 | 0.00 0.44 | 1.13 0.52", "Sr1 | -0.66 1.49 0.76 | 0.04 -0.03 -0.01 | 0.00 0.01 | 1.60 1.60", "O1 | -1.04 -1.99 0.05 | 0.02 0.08 -0.01 | 0.00 0.10 | -1.32 -1.30", "O2 | 1.07 -2.38 0.07 | 0.05 -0.07 -0.14 | 0.00 0.10 | -1.35 -1.31", "O3 | -1.55 3.31 -0.18 | 0.01 -0.01 0.02 | 0.00 0.00 | -1.35 -1.35", "Zr1 | -1.00 -0.91 -2.12 | 0.03 -0.05 0.06 | 0.00 0.13 | 2.63 2.61", "O4 | -2.08 0.26 2.10 | 0.02 0.02 0.01 | 0.00 0.00 | -1.36 -1.37", "O5 | 1.32 2.45 -0.14 | 0.01 0.02 -0.01 | 0.00 0.00 | -1.36 -1.36", "Zr2 | 1.84 1.55 -1.86 | 0.01 0.00 -0.01 | 0.00 0.00 | 2.69 2.69", "O6 | 0.05 2.44 2.86 | 0.01 0.03 0.00 | 0.00 0.00 | -1.34 -1.34", "O7 | 0.69 0.07 -2.97 | 0.01 -0.01 0.00 | 0.00 0.01 | -1.41 -1.41", "O8 | 0.81 -0.03 1.99 | 0.03 0.07 0.14 | 0.00 0.03 | -1.38 -1.37", "O9 | -2.20 0.14 -0.69 | -0.01 0.04 0.01 | 0.00 0.00 | -1.38 -1.38", "Hf1 | 2.37 -0.84 0.94 | -0.13 -0.03 -0.02 | 0.00 0.08 | 2.72 2.70", "Zr3 | 1.82 -3.69 -1.93 | -0.02 0.01 0.02 | 0.00 0.02 | 2.73 2.74", "Zr4 | 1.76 1.45 3.33 | 0.01 0.02 0.03 | 0.00 0.01 | 2.74 2.73"]}, "curves_in_HSE06": {"columns": "x | Q in u½Å | the cell's energy in eV above its own minimum, of C_O–Sr_Hf(+2) | of C_O–Sr_Hf(+1). Brackets mark a point that the curve leaves out, as one charge's electrons are changing their state there or before it, and a dash one that wasn't obtained.", "points": ["-1.57 | -5.14 | 2.613 | –", "-1.15 | -3.79 | 1.405 | –", "-0.75 | -2.48 | 0.599 | (2.912)", "-0.36 | -1.18 | 0.136 | 1.945", "0.00 | 0.00 | 0.000 | 1.132", "0.25 | 0.82 | 0.068 | 0.664", "0.50 | 1.64 | 0.273 | 0.307", "0.75 | 2.46 | 0.623 | 0.079", "1.00 | 3.28 | 1.119 | 0.000", "1.34 | 4.39 | 2.023 | 0.153", "1.66 | 5.45 | 3.144 | 0.614", "1.98 | 6.51 | 4.476 | 1.414", "2.31 | 7.59 | (5.979) | 2.616"]}, "host_crystal": {"primitive_cell_Å": ["0.0000 5.0511 0.0000", "-0.0077 0.0000 5.0781", "5.2654 0.0000 -0.0080"], "supercell_matrix": [[-2, 1, -1], [1, -2, -1], [-1, -2, 1]], "nearest_image_Å": 12.5, "means_over_directions_in_r²SCAN": {"optical_permittivity": 4.88, "static_permittivity": 23.6, "mean_longitudinal_optical_phonon_meV": 83}, "masses_of_one_band_and_valley_in_HSE06": {"electron": {"density_of_states": 1.8, "harmonic_mean": 1.8}, "hole": {"density_of_states": 2.5, "harmonic_mean": 1.7}}}, "notes_on_the_results": {"notes_with_values_in_HSE06_unless_they_name_another_method": ["This C_O–Sr_Hf(+2) lies 0.40 eV above the lowest that was found at that charge, and so is metastable. The level between the two charges' lowest states is at 3.10 eV from the valence band's edge.", "In C_O–Sr_Hf(+2), C has left its site.", "In C_O–Sr_Hf(+1), C has left its site.", "C_O–Sr_Hf(+1) is never the lowest charge (a negative U), by at least 0.07 eV: +2 and 0 are equal at 3.03 eV from the valence band's edge, though their lowest states and its own aren't all on one kind of site."]}, "run_times": ["HSE06 relaxation and search for lower electronic states in our DFT code, 4 runs (144 atoms): 29 to 50 s each on one H100.", "HSE06 in our DFT code: both charges' relaxations, the points of both curves, and the searches for lower electronic states (144 atoms): 215 s on one H100.", "HSE06 relaxation of the perfect supercell, and band edges in the primitive cell, in our DFT code (144 atoms): 24 s on one H200.", "HSE06 electron–phonon couplings with the band edges in our DFT code (144 atoms): 138 s on one H100.", "DD-r²SCAN in our DFT code: both charges' relaxations, the points of both curves, and the searches for lower electronic states (144 atoms): 287 s on one H100.", "DD-r²SCAN relaxation of the perfect supercell, and band edges in the primitive cell, in our DFT code (144 atoms): 24 s on one H200.", "HISS in our DFT code: both charges' relaxations, the points of both curves, and the searches for lower electronic states (144 atoms): 295 s on one H100.", "HISS relaxation of the perfect supercell, and band edges in the primitive cell, in our DFT code (144 atoms): 34 s on one H200.", "r²SCAN in our DFT code: both charges' relaxations, the points of both curves, and the searches for lower electronic states (144 atoms): 1,614 s on 32 vCPUs (Intel Xeon Platinum 8488C).", "r²SCAN relaxation of the perfect supercell, and band edges in the primitive cell, in our DFT code (144 atoms): 17 s on 32 vCPUs (AMD EPYC)."]}